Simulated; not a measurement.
{"formula": "Tl2LaPuS4", "space_group": "P2/m", "property": "magnetic ordering temperature, exchange couplings and magnons", "method": {"name": "r²SCAN+rVV10 fit to collinear orders' energies, with a classical Monte Carlo", "program": "The DFT code and UppASD 6.0.2", "known_error": "Our tests had too few crystals with such spins to give its error."}, "notes": ["These values belong to the calculated collinear order, which may well not be the real one, and another order would have others.", "The couplings are from the energies of collinear orders, with the relaxed crystal held. 16 runs were made, in cells of up to 32 atoms. The k-meshes have 24 to 48 points.", "The Curie–Weiss temperature is much rougher than an ordering temperature, and can have the wrong sign where couplings compete.", "With the same couplings, quantum spins S would have mean-field and Curie–Weiss temperatures (S + 1)/S times as large as these classical ones.", "The remaining notes are on the crystal's structure and ground state.", "A partly filled 5f shell has several states in r²SCAN, and a calculation can end in one that is up to 0.1 eV per atom above the lowest, with another gap and another ranking of the magnetic orders.", "r²SCAN puts the filled 5f levels of plutonium too high and the empty ones too low, so the real gap may be much wider than r²SCAN's.", "With spin–orbit coupling a gap in r²SCAN+rVV10 is usually too narrow, so it needn't be nearer the real one than the gap without.", "r²SCAN+rVV10 can choose the wrong magnetic order, or give one to a crystal that really has none."], "caution": "Some of these results are doubtful; see the notes after them.", "structure": {"cell": {"a": 7.222, "b": 4.198, "c": 7.753, "beta": 108.28}, "sites": [["Tl", "1a", 0, 0, 0], ["Tl", "1e", 0.5, 0.5, 0], ["La", "1f", 0, 0.5, 0.5], ["Pu", "1g", 0.5, 0, 0.5], ["S", "2m", 0.2433, 0, 0.7069], ["S", "2n", 0.2732, 0.5, 0.2967]], "relaxed_in": "r²SCAN+rVV10", "starting_structure": "a calculated one from the Alexandria database"}, "values": {"neel_temperature_K": null}, "ground_state": {"method": "r²SCAN+rVV10", "program": "dft", "energy_above_hull_meV_per_atom": 9, "magnetic_order": "antiferromagnetic"}, "notes_on_the_results": {"notes": ["The fit is too poor for any of the figures below to be given as a value. Such a misfit comes from couplings of more than two spins, from orbitals that are filled differently in different orders, or from longer couplings than could be fitted.", "They are fitted to E = −Σ J e·e over pairs of unit vectors, so a positive J favours parallel spins. There are 5 couplings, out to 8.4 Å, which take in those of longer bonds. Of the couplings, 3 are too small to tell from none, and taken as none. The fit misses the energies by 0.30 meV per spin, where those energies span 2.2 meV per spin. The spins are Pu 5.0 μB, by the orders' net moments. Spin–orbit coupling is left out, and the functional describes the f moments of Pu badly, so what follows may be far from the truth.", "The chief couplings in meV, each with the first atom's number of such neighbours and how their spins lie: Pu–Pu −0.70 (2 at 4.20 Å, opposed), −0.60 (2 at 8.40 Å, parallel).", "All of one atom's couplings add up to: Pu +0.21 meV. In such a sum each counts as positive where it favours this order. In the model, parallel spins lie 1.4 meV per spin above this order, with the structure held.", "Cooled in UppASD, the model ends in a spiral or canted state, 0.60 meV per spin below this order. That gain is 85.0% of the cooled state's energy. In that state the Pu–Pu pairs at 4.20 Å that are opposed in this order have a mean cosine of −0.29, and the Pu–Pu pairs at 8.40 Å that are parallel in this order have a mean cosine of −0.83. The gain is under twice what the fit misses its own energies by, so it doesn't show which state is really lower.", "In a classical Monte Carlo (UppASD) the cooled state orders at 0.22 K, against 5.4 K in mean field. That state isn't the collinear order that was calculated. Its couplings of over a twentieth of the strongest join the spins only into chains. The Monte Carlo's figure then rests on what little holds the order together, and on the shape of the sample that was simulated, so it isn't given as a value. Whether and where the real crystal orders would also depend on quantum fluctuations and on the anisotropy, which is left out. The Curie–Weiss temperature is −10 K for these classical spins.", "The remaining notes are on the crystal's structure and ground state.", "The ground state's moments on plutonium are the spins alone, without the orbital moments that spin–orbit coupling brings. The real moments on plutonium, and their order, may be quite different, or they may vanish."]}, "run_times": {"this_property": ["r²SCAN+rVV10 single point, 16 runs (spin-polarised): from 63 s (16 atoms, 48 k-points) to 5.3 min (32 atoms, 24 k-points) on 16 vCPUs (Intel Xeon), summing to 32 min.", "UppASD, classical Heisenberg Monte Carlo temperature scan with the model's ground state (2 spins and 4 couplings per cell, supercells of some thousands of spins): 65 s on 16 vCPUs (AMD EPYC).", "Together these used 8.7 vCPU-hours."]}}